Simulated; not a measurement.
{"material": "amorphous In₆₇Si₁₅Sn₁₀Zn₈ oxide", "family": "amorphous oxide semiconductors", "design": {"base": "In", "second": "Si", "second_percent": 15, "third": "Zn", "third_percent": 8, "fourth": "Sn", "fourth_percent": 10}, "nominal_atomic_percent": {"In": 25.92, "O": 61.32, "Si": 5.8, "Sn": 3.87, "Zn": 3.09}, "method": "One cell of this glass, which learned potentials quenched from the melt and DFT then relaxed. One cell's values scatter about the glass's. Springs kept the hot anions from pairing. So fast a quench leaves more disorder than a real glass has, and the composition may really crystallise or unmix. VASP then calculated the cells in r²SCAN+rVV10 at one k-point, without spin. A cell counts as relaxed if no force is over 0.15 eV/Å. A learned potential proposes how the ions follow a strain or a field, and directions in which it slides are pinned. That can leave one cell's modulus a fifth too high. The moduli are Voigt's averages, an upper bound. Neighbours are counted within 1.32 times the cation's usual distance to its three nearest anions, and their means are over the cations. The mean bond length averages each kind of bond's median. The formation energy is from the elements' crystals and molecules, whose runs had their own cutoff and k-meshes, with no correction. The electrons' responses are plain r²SCAN's. ε∞ is from our DFT code, by perturbation theory on a 3×3×3 mesh, with the cells as VASP had relaxed them. The ions' part of κ is VASP's, with Born charges from a finite field at one k-point. The spectrum is VASP's, of independent electrons on a 3×3×3 mesh, with the empty bands raised by HSE06's shift. Tauc's line is fitted where α is 30,000 to 200,000 per cm, and no gap is given where it ends well below the cells' lowest transitions. The index is at 633 nm, from our DFT code's ε∞, with that spectrum's dispersion.", "check_against_measurements": {"summary": "Against measurements on dense films and bulk glasses of oxides and oxynitrides, this method's mean error, and its root-mean-square error in a change, were: density 1% low and 5% (45 cases); Young's modulus 18% low and 21% (29 cases); index 1% high and 3% (34 cases); dielectric constant κ 3% low and 37% (76 cases); Tauc gap 13% low and 23% (31 cases, and 1 with no value). Over amorphous materials of all sorts, they were 1% high and 2% for 50 bond lengths, and 1% high and 13% for 53 coordination numbers. No formation energy or thermal conductivity was compared. Those cases had ε∞ from VASP's finite field at one k-point, so the index and κ with our DFT code's ε∞ haven't been compared with measurements.", "properties": {"density": {"bar": "met", "least_change_taken_as_resolved": "12%"}, "Young's modulus": {"bar": "missed, with an error in a change of 21% (23% among films), against a bar of 11% and 64% for predicting no change", "least_change_taken_as_resolved": "26%"}, "refractive index": {"bar": "missed, with an error in a change of 4.1% among films, against a bar of 3.5% and 19% for predicting no change", "least_change_taken_as_resolved": "7%"}, "dielectric constant κ": {"bar": "missed, with an error in a change of 37% (45% among films), against a bar of 15% and 90% for predicting no change", "least_change_taken_as_resolved": "57%"}, "mean bond length": {"bar": "missed, with an error in a change of 2.7% among films, against a bar of 2% and 22% for predicting no change", "least_change_taken_as_resolved": "4%"}, "mean coordination number": {"bar": "missed, with an error in a change of 13% (15% among films), against a bar of 10% and 69% for predicting no change", "least_change_taken_as_resolved": "17%"}}}, "atoms_in_the_cell": {"In": 26, "O": 62, "Si": 6, "Sn": 4, "Zn": 3}, "density_g_per_cm3": 6.175, "youngs_modulus_gpa": 111.734, "mean_coordination": 5.41, "mean_bond_length_angstrom": 2.078, "formation_energy_ev_per_atom": -1.983, "static_dielectric_constant": 14.224, "refractive_index": 2.056, "bulk_modulus_gpa": 113.602, "shear_modulus_gpa": 41.814, "electronic_dielectric_constant": 4.035, "hse06_gap_between_levels_at_gamma_ev": 2.448, "failures": [], "structure_from_the_learned_potential": {"cubic_cell_side_angstrom": 10.923, "positions_angstrom": {"In": [[7.373, 2.911, 2.13], [3.832, 6.847, 6.472], [10.651, 2.744, 1.742], [0.613, 9.167, 10.04], [1.469, 5.417, 2.448], [5.38, 2.566, 4.558], [2.333, 0.687, 0.672], [4.312, 3.164, 1.202], [7.955, 0.387, 4.786], [6.5, 8.846, 7.17], [4.463, 9.941, 3.921], [0.464, 10.331, 3.649], [9.001, 5.685, 2.198], [9.568, 8.611, 6.709], [8.466, 8.47, 3.577], [3.133, 3.604, 8.719], [4.561, 5.958, 2.809], [9.136, 5.476, 7.787], [8.774, 0.174, 8.778], [7.522, 2.649, 7.04], [4.308, 9.051, 9.731], [2.265, 1.942, 3.949], [8.21, 3.249, 10.204], [5.265, 1.313, 9.759], [10.868, 2.091, 6.649], [0.763, 7.051, 5.132]], "O": [[0.76, 2.774, 10.87], [6.565, 9.03, 0.214], [10.401, 7.326, 10.079], [5.454, 3.947, 2.896], [9.226, 3.63, 3.112], [9.208, 10.48, 3.196], [5.32, 5.385, 6.875], [0.904, 3.736, 5.649], [4.025, 0.866, 4.81], [2.723, 4.988, 7.194], [9.369, 3.748, 6.518], [10.494, 8.694, 4.683], [2.436, 9.626, 3.254], [6.899, 3.805, 5.332], [6.569, 9.267, 3.017], [6.792, 1.431, 3.434], [5.926, 6.969, 1.707], [0.233, 9.589, 7.687], [10.431, 6.736, 6.797], [4.546, 4.992, 9.682], [8.892, 1.89, 0.856], [9.478, 9.932, 10.595], [7.648, 6.626, 9.599], [3.403, 1.565, 2.246], [3.303, 4.973, 1.447], [9.948, 1.858, 8.992], [3.458, 7.818, 0.287], [4.407, 9.186, 1.971], [5.45, 10.366, 8.358], [4.904, 9.417, 5.888], [0.468, 0.723, 1.958], [7.31, 1.621, 8.98], [2.184, 8.166, 6.312], [9.035, 0.954, 6.583], [2.567, 10.748, 7.029], [2.419, 5.776, 4.822], [3.406, 2.421, 10.408], [10.835, 5.397, 1.001], [0.712, 1.018, 4.967], [2.573, 7.204, 2.615], [8.852, 7.727, 1.588], [7.392, 4.265, 8.465], [1.597, 9.377, 0.945], [5.076, 6.767, 4.662], [4.09, 10.806, 10.725], [10.723, 5.9, 3.688], [6.13, 2.498, 0.371], [7.878, 4.548, 0.891], [1.563, 5.579, 9.821], [9.933, 4.747, 9.542], [4.477, 2.107, 7.887], [2.35, 8.798, 8.856], [8.007, 6.419, 3.992], [5.047, 7.622, 8.268], [3.434, 3.365, 5.093], [7.914, 9.311, 5.574], [6.328, 1.161, 6.09], [1.035, 0.366, 9.923], [8.271, 9.125, 8.393], [7.571, 6.81, 6.881], [1.238, 3.445, 2.938], [1.338, 2.47, 8.233]], "Si": [[0.056, 5.733, 10.317], [5.947, 8.563, 1.67], [2.806, 8.581, 1.739], [0.565, 1.889, 9.559], [1.854, 9.375, 7.41], [2.365, 4.402, 5.725]], "Sn": [[4.476, 0.399, 6.794], [6.049, 5.821, 8.707], [6.697, 5.775, 5.368], [8.392, 8.159, 10.577]], "Zn": [[9.509, 0.092, 1.325], [3.216, 6.03, 10.661], [10.118, 4.266, 4.712]]}}, "structure_relaxed_by_dft": {"cubic_cell_side_angstrom": 10.9, "positions_angstrom": {"In": [[7.357, 2.895, 2.115], [3.835, 6.853, 6.462], [10.628, 2.748, 1.744], [0.608, 9.145, 10.025], [1.459, 5.411, 2.445], [5.364, 2.556, 4.533], [2.336, 0.7, 0.685], [4.311, 3.181, 1.193], [7.939, 0.385, 4.772], [6.482, 8.827, 7.154], [4.471, 9.927, 3.919], [0.457, 10.303, 3.635], [8.975, 5.669, 2.187], [9.536, 8.571, 6.689], [8.452, 8.452, 3.565], [3.102, 3.611, 8.713], [4.537, 5.955, 2.826], [9.126, 5.458, 7.757], [8.758, 0.165, 8.74], [7.492, 2.639, 7.022], [4.308, 9.029, 9.723], [2.258, 1.933, 3.939], [8.214, 3.232, 10.168], [5.253, 1.309, 9.742], [10.847, 2.084, 6.63], [0.776, 7.037, 5.107]], "O": [[0.755, 2.785, 10.851], [6.529, 8.997, 0.19], [10.392, 7.292, 10.038], [5.455, 3.958, 2.893], [9.197, 3.608, 3.11], [9.193, 10.464, 3.179], [5.329, 5.386, 6.866], [0.91, 3.73, 5.64], [4.007, 0.861, 4.808], [2.726, 4.999, 7.178], [9.349, 3.725, 6.5], [10.47, 8.67, 4.668], [2.436, 9.625, 3.255], [6.887, 3.794, 5.313], [6.557, 9.254, 3.002], [6.771, 1.413, 3.417], [5.906, 6.944, 1.698], [0.217, 9.567, 7.676], [10.443, 6.714, 6.786], [4.535, 4.969, 9.691], [8.88, 1.878, 0.848], [9.459, 9.906, 10.566], [7.643, 6.601, 9.568], [3.43, 1.577, 2.254], [3.292, 4.976, 1.455], [9.916, 1.856, 8.981], [3.423, 7.812, 0.297], [4.39, 9.164, 1.971], [5.441, 10.35, 8.346], [4.875, 9.384, 5.887], [0.489, 0.741, 1.966], [7.291, 1.607, 8.959], [2.175, 8.158, 6.3], [9.021, 0.936, 6.57], [2.551, 10.748, 7.042], [2.435, 5.764, 4.793], [3.386, 2.418, 10.394], [10.816, 5.381, 0.991], [0.705, 1.005, 4.959], [2.543, 7.203, 2.634], [8.835, 7.715, 1.57], [7.377, 4.253, 8.438], [1.548, 9.353, 0.97], [5.078, 6.78, 4.659], [4.072, 10.783, 10.712], [10.689, 5.887, 3.68], [6.119, 2.49, 0.368], [7.867, 4.535, 0.87], [1.578, 5.521, 9.783], [9.914, 4.713, 9.509], [4.465, 2.122, 7.872], [2.348, 8.777, 8.844], [7.982, 6.408, 3.963], [5.046, 7.599, 8.272], [3.44, 3.359, 5.084], [7.888, 9.298, 5.559], [6.31, 1.147, 6.072], [1.029, 0.365, 9.912], [8.247, 9.089, 8.384], [7.596, 6.813, 6.836], [1.244, 3.442, 2.935], [1.331, 2.468, 8.216]], "Si": [[0.064, 5.7, 10.279], [5.926, 8.543, 1.659], [2.78, 8.578, 1.754], [0.558, 1.889, 9.545], [1.842, 9.362, 7.402], [2.372, 4.4, 5.711]], "Sn": [[4.459, 0.407, 6.791], [6.033, 5.793, 8.711], [6.693, 5.765, 5.35], [8.374, 8.141, 10.538]], "Zn": [[9.499, 0.089, 1.31], [3.202, 6.029, 10.652], [10.088, 4.255, 4.705]]}}, "run_times": ["r²SCAN response to a field in our DFT code, 4 runs (98 to 101 atoms): 26 to 33 s each on one H100."]}